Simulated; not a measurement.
{"formula": "HoVO3", "space_group": "P2_1/c", "property": "altermagnetism and spin splitting", "method": {"name": "r²SCAN+U (U = 1 eV on V)", "program": "our DFT code", "known_error": "Its classing of a given order agreed with a second analysis for all 137 antiferromagnets in our tests, and r²SCAN overstated the largest splitting by 40% in the one metal that we set against photoemission (Yang et al., arXiv:2405.12575)."}, "notes": ["The class leaves out the moments of the 4f electrons that are held in the core, and so holds only while those have no order of their own.", "The remaining notes are on the crystal's structure and ground state.", "Ho is calculated as trivalent, with its 4f electrons held in the core, so their moment and levels are left out. Its PAW file is pslibrary's, regenerated with an added f projector that was set by agreement with VASP.", "In our tests on oxides, the gap in r²SCAN with a U missed measured ones by 0.5 eV on average, and was about as often too wide as too narrow.", "r²SCAN+U can choose the wrong magnetic order, or give one to a crystal that really has none.", "With a U, an order of the d orbitals can distort a crystal far more than it really does."], "values": {"is_altermagnet_without_4f_moments": true, "largest_spin_moment_within_a_sphere_without_4f_moments_μB": 1.48, "wave_type": "d", "mean_splitting_in_the_top_1_eV_of_filled_states_eV": 0.016, "mean_splitting_in_the_bottom_1_eV_of_empty_states_eV": 0.02, "largest_splitting_in_those_filled_states_eV": 0.082, "is_clearly_below_other_sorts_of_order": true, "best_other_order_less_best_altermagnet_meV_per_magnetic_atom": 2.9}, "structure": {"cell": {"a": 7.498, "b": 5.249, "c": 5.638, "beta": 90.06}, "sites": [["Ho", "4e", 0.2501, 0.0228, 0.4273], ["V", "2a", 0, 0, 0], ["V", "2b", 0.5, 0, 0], ["O", "4e", 0.0578, 0.1941, 0.6889], ["O", "4e", 0.2502, 0.6157, 0.541], ["O", "4e", 0.4402, 0.1837, 0.7005]], "relaxed_in": "r²SCAN+U (U = 1 eV on V)", "starting_structure": "a measured one from the Crystallography Open Database"}, "ground_state": {"method": "r²SCAN+U", "program": "our DFT code", "energy_above_hull_meV_per_atom": 0, "magnetic_order_without_4f_moments": "antiferromagnetic"}, "notes_on_the_results": {"notes": ["In the calculated order, spins are parallel out to 3.75 Å, and opposed in all of the V1–V1 pairs at 3.85 Å and in all of the V2–V2 pairs at 3.85 Å. An element's sites are numbered as they come in the structure. The real crystal's pattern can be another.", "It is an altermagnet, of d-wave type. No translation or inversion takes one spin's atoms to the other's, but a twofold screw rotation does. So the two spins' bands are split, with a sign that changes across two surfaces through Γ. Of the orders that were searched, the best that isn't an altermagnet lies 2.9 meV per V higher. An order that alternates from cell to cell is no altermagnet. For each of the 7 distinct ways to double the cell, the one that is most like this order was also run, with no atom moved from this order's own relaxed structure. The lowest of those, which alternates across the (100) planes, lies 7 meV per V higher. The energy that is given for the best other order counts the lowest of the doubled cells too.", "The splittings leave out spin–orbit coupling, and are between each band and the same band of the other spin at its k-point. A mean splitting is over a k-mesh with points where symmetry allows no splitting, which in our tests made it typically 5% too low, and can hide most of a small one. The largest splitting found in the top 1 eV of the filled states is 0.082 eV, between −0.39 and −0.31 eV from the valence top, at a point near k = (0.25, 0.33, −0.2). Bands are paired in order of energy, which understates a splitting where they cross. Here k is in the reciprocal axes of the conventional cell.", "Its class and wave type belong to the distorted crystal, and can be others in space group Pnma, with which the relaxation began.", "The remaining notes are on the crystal's structure and ground state.", "The crystal's structure is within 0.1 Å of space group Pnma.", "The crystal's relaxation began in space group Pnma with 20 atoms in the primitive cell, and didn't keep that symmetry."]}, "run_times": {"this_property": ["Our DFT code, r²SCAN+U single point, 8 runs (spin-polarised): from 26 s (20 atoms, 96 k-points) to 3.8 min (40 atoms, 48 k-points) on 16 vCPUs (Intel Xeon), summing to 18 min."]}}